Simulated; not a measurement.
{"material": "amorphous Ta₂O₅", "defect": "Cd in place of Ta", "method": "These results are calculated by density functional theory, in the hybrid HSE06 unless a key names another functional. The film is modelled by 6 periodic cells, with no surface, which were chosen from 8 for a low energy and a wide gap. First the learned potential PET-MAD-S 1.6 quenched them from the melt at about 70 K/ps, with springs to keep hot anions from pairing. r²SCAN then aged each by keeping whichever of over 100 local disturbances lowered it, and r²SCAN+rVV10 relaxed it to zero stress. Plain r²SCAN then relaxed its atoms once more. Each site is a random Ta atom of a cell. The film only relaxes about the defect, and isn't melted or annealed with it, so an impurity that was there during growth may be bonded otherwise. Our plane-wave PAW DFT code relaxed each charge at fixed volume and spin, first in r²SCAN (500 eV) from distorted starts and from the neighbouring charges' structures, and then in HSE06 (450 eV) from the best of those, at Γ. Spin–orbit coupling and zero-point motion are left out. Charged cells have Kumagai and Oba's correction, and vertical levels that of Gake et al., both in our own code, with the film's dielectric constants from perturbation theory in r²SCAN, at Γ in one to three of its cells.", "known_error": "In our tests, mostly on vacancies, H and main-group guests in oxides and nitrides, a site's thermodynamic level in HSE06 moved by 0.05 eV in VASP at the same structures (root mean square), by 0.2 in a cell four times as large, and by 0.2 with 60% more starts, which moved a mean of six sites by 0.1. Most hardly moved, and a few by 1 eV or more. Those starts moved HSE06's vertical levels by 0.4 eV, and formation energies in both HSE06 and r²SCAN by 0.2, apart from two sites in Si₃N₄. Where we compared them, HSE06's gaps of such cells lay from about 1.5 eV under measured ones (SiO₂ and AlN) to about 1 over (Nb₂O₅), so whether a level near an edge is in a real film's gap isn't settled.", "check_against_measurements": "In HSE06, eleven vertical levels in amorphous oxides were 0.9 eV from measured absorption, photoemission and detrapping energies (root mean square), which misses our bar of 0.6, though an absorption also has the attraction that these leave out. The error in a change was 1.2 eV, against 2.1 for predicting none. HSE06's thermodynamic levels in two silicate glasses failed against redox potentials in melts: under 80% of pairs were in order, and changes were worse than predicting none. A melt compensates each charge and these cells don't, and the errors follow the defect's charge, by about 1 eV for each unit.", "definitions": "A level is the Fermi level at which two relaxed charges are equal in energy, whatever barrier lies between them. A vertical level keeps the atoms of its first charge, and has no attraction between electron and hole. Each method's edges are its own highest filled and lowest empty levels of the same cell with nothing added. They can be tail states, and they and the film's own traps can lie on the miscoordinated atoms that a fast quench leaves. U is the level at which a charge gains an electron less that at which it loses one. It is given only at sites where every carrier is on or beside the defect, and the spin on the Cd changes in both steps with no bond between anions made or broken, so its mean needn't be the difference of the mean levels. A carrier counts as spread if under about half of it lies in a sphere of 15 atoms' volume. So small a cell can't hold a shallow, hydrogen-like state. A state with no unpaired electron is spin-restricted. Each method has its own state of each charge, which is the lowest that it found, except that one with a spread carrier has to be 0.7 eV lower to count, and one with a carrier trapped elsewhere 0.5 eV. Charges that weren't tried can be lower, as the film itself can trap further carriers. A bond is any contact within 0.45 Å of the covalent radii's sum that no third atom bridges at over 80°. Formation energies have the Fermi level at the method's own valence edge, and exchange atoms with hcp Cd and bcc Ta. They leave out what the glass itself gained, where undoing the defect shows a gain. If the Cd held all the change, its formal valence would be the charge plus 5. An atom's spin or share is that in its Voronoi cell.", "charges_tried": ["−1", "−2", "−3"], "site": "1 of 6", "place_angstrom": [5.29, 7.96, 3.55], "bonds_of_the_Ta_that_was_there_in_r2scan": "O at 1.85, O at 1.86, O at 1.93, O at 1.96, O at 2.01 Å", "the_host_cells_atoms_by_number_of_bonds_in_r2scan": {"O": {"2": 53, "3": 22}, "Ta": {"5": 9, "6": 20, "7": 1}}, "structure_before_relaxing_made_from_the_r2scan_host": {"lattice_angstrom": [[11.413, -0.349, -0.217], [-0.349, 11.32, 0.13], [-0.217, 0.13, 11.125]], "positions_angstrom": {"O1": [8.39, 8.03, 9.64], "O2": [5.21, 3.06, 1.51], "O3": [7.69, 10.3, 8.72], "O4": [4.25, 1.83, 8.13], "O5": [6.27, 1.08, 4.28], "O6": [5.85, 6.81, 9.1], "O7": [4.13, 5.44, 6.31], "O8": [10.69, 1.02, 4.06], "O9": [8.63, 0.53, 6.04], "O10": [5.92, 9.08, 10.5], "O11": [3.2, 9.25, 10.87], "O12": [-0.06, 3.34, 7.17], "O13": [9.57, 10.36, 0.02], "O14": [6.86, 10.73, 1.04], "O15": [0.57, 10.47, 2.25], "O16": [1.5, 1.7, 1.94], "O17": [8.65, 8.27, 1.44], "O18": [6.28, 3.87, 9.94], "O19": [6.14, 5.51, 0.68], "O20": [3.11, 7.39, 8.04], "O21": [9.28, 5.94, 2.8], "O22": [1.87, -0.03, 10.65], "O23": [9.98, 3.54, 9.46], "O24": [7.25, 4.32, 3.04], "O25": [9.88, 3.52, 2.8], "O26": [8.43, 2.85, 4.96], "O27": [3.79, 1.83, 3.54], "O28": [4.26, 0.06, 5.82], "O29": [0.79, 9.4, 8.11], "O30": [2.76, 4.32, 2.14], "O31": [4.85, 0.27, 10.2], "O32": [7.99, 2.65, 7.74], "O33": [5.07, 8.6, 1.82], "O34": [8.62, 4.3, 0.26], "O35": [10.56, 4.83, 5.13], "O36": [10.38, 7.06, 7.51], "O37": [-0.1, 9.56, 10.89], "O38": [4.64, -0.11, 1.82], "O39": [7.36, 7.9, 7.12], "O40": [9.51, 7.58, 5.26], "O41": [2.03, 5.76, 4.74], "O42": [10.84, 8.05, 3.03], "O43": [1.51, 5.67, 7.2], "O44": [3.31, 2.27, -0.01], "O45": [3.38, 6.04, 10.67], "O46": [-0.06, 10.22, 5.11], "O47": [5.37, 9.81, 4.08], "O48": [7.79, 2.05, 1.37], "O49": [1.08, 4.5, 9.56], "O50": [0.58, 5.94, 2.25], "O51": [5.66, 3.14, 6.14], "O52": [4.26, 6.37, 3.05], "O53": [8.23, 5.36, 8.29], "O54": [10.3, 0.76, 1.53], "O55": [6.51, 0.71, 7.27], "O56": [1.75, 1.97, 8.68], "O57": [1.31, 8.18, 5.63], "O58": [0.87, 3.44, 4.14], "O59": [4.16, 7.89, 5.22], "O60": [0.0, 1.75, 10.65], "O61": [-0.08, 3.71, 1.16], "O62": [7.08, 7.5, 3.71], "O63": [2.76, 10.75, 8.67], "O64": [1.24, 7.51, 9.92], "O65": [10.34, 6.47, 0.13], "O66": [8.16, 1.45, 9.95], "O67": [2.15, 7.98, 2.87], "O68": [8.76, 9.84, 3.85], "O69": [7.89, 5.47, 5.55], "O70": [9.85, 9.88, 6.76], "O71": [5.2, 9.53, 7.87], "O72": [10.32, 0.97, 8.2], "O73": [2.59, 10.44, 4.03], "O74": [3.85, 4.58, 8.75], "O75": [2.52, 3.27, 6.22], "Ta76": [1.1, 9.34, 3.69], "Ta77": [3.37, 2.61, 1.91], "Ta78": [4.61, 0.02, 3.74], "Ta79": [1.64, 9.44, 9.86], "Ta80": [-0.04, 2.52, 2.77], "Ta81": [3.16, 1.22, 9.7], "Ta82": [8.88, 4.51, 4.22], "Ta83": [5.01, 10.03, 0.52], "Ta84": [5.13, 5.49, 10.12], "Ta85": [-0.27, 8.85, 6.7], "Ta86": [9.63, 10.88, 5.09], "Ta87": [9.72, 8.22, -0.1], "Ta88": [4.08, 3.7, 7.03], "Ta89": [6.92, 3.82, 1.33], "Ta90": [2.92, 6.97, 6.23], "Ta91": [0.11, 2.85, 9.08], "Ta92": [0.8, 4.33, 5.88], "Ta93": [10.36, 4.92, 1.32], "Ta94": [4.39, 11.24, 7.65], "Ta95": [8.16, 3.8, 9.28], "Ta96": [2.38, 6.06, 2.94], "Ta97": [8.63, 6.63, 6.84], "Ta98": [8.56, 0.57, 0.56], "Ta99": [8.53, 0.69, 8.09], "Ta100": [6.61, 8.67, 8.83], "Ta101": [0.32, 0.05, 0.55], "Ta102": [9.0, 7.9, 3.32], "Ta103": [2.12, 6.02, 9.21], "Ta104": [7.01, 1.89, 5.72], "Cd105": [5.29, 7.96, 3.55]}}, "gap_in_hse06_ev": 4.85, "gap_in_r2scan_ev": 3.75, "levels": [{"charges": "−1/−2", "above_valence_edge_in_hse06_ev": 2.85, "below_conduction_edge_in_hse06_ev": 2.0, "above_valence_edge_in_r2scan_ev": 1.95, "notes_on_hse06": ["Here the spin changes on the atoms beside the Cd, and hardly on the Cd itself."]}, {"charges": "−2/−3", "above_valence_edge_in_hse06_ev": 1.77, "below_conduction_edge_in_hse06_ev": 3.08, "above_valence_edge_in_r2scan_ev": 1.03, "notes_on_hse06": ["Here the spin changes on the atoms beside the Cd, and hardly on the Cd itself."]}, {"charges": "−1/−3", "above_valence_edge_in_hse06_ev": 2.31, "below_conduction_edge_in_hse06_ev": 2.54, "above_valence_edge_in_r2scan_ev": 1.49}], "vertical_levels": [{"from_charge": "−2", "to_charge": "−3", "above_valence_edge_in_hse06_ev": 3.58, "below_conduction_edge_in_hse06_ev": 1.27}, {"from_charge": "−3", "to_charge": "−2", "above_valence_edge_in_hse06_ev": 0.32, "below_conduction_edge_in_hse06_ev": 4.54}], "states_in_hse06": [{"charge": "−1", "unpaired_electrons": 0, "carriers": "on or beside the defect", "lowest_of_the_charges_tried_at_fermi_levels": "below 2.31 eV", "formation_energy_in_r2scan_ev": 10.97, "correction_included_in_hse06_ev": 0.03, "bonds_of_the_added_Cd": "O at 2.10, O at 2.14, O at 2.16, O at 2.20 Å", "new_bonds_between_anions": ["O47–O62 at 1.44 Å"], "other_minima": [{"uncorrected_energy_over_this_in_hse06_ev": 0.12, "unpaired_electrons": 0}], "unpaired_electrons_tried_in_either_method": [0, 2], "starts": {"HSE06": 3, "r²SCAN": 37}, "largest_force_ev_per_angstrom": 0.032, "relaxed_positions_of_atoms_that_moved_over_0.15_angstrom": {"O1": [8.28, 8.19, 9.89], "O3": [7.57, 10.43, 8.86], "O5": [6.29, 0.75, 4.16], "O7": [4.21, 5.41, 6.17], "O10": [5.72, 9.14, 10.67], "O11": [3.18, 9.38, 11.16], "O15": [0.48, 10.31, 2.25], "O16": [1.4, 1.55, 1.9], "O17": [8.96, 8.46, 1.63], "O26": [8.26, 2.88, 4.8], "O28": [4.36, -0.16, 5.69], "O30": [2.62, 4.02, 2.25], "O31": [4.87, 0.42, 10.34], "O33": [4.95, 9.83, 2.63], "O36": [10.42, 7.16, 7.75], "O38": [4.21, 0.43, 1.63], "O39": [7.4, 7.92, 7.36], "O40": [9.6, 7.59, 5.49], "O42": [10.87, 7.87, 3.27], "O44": [3.27, 2.37, -0.12], "O47": [7.17, 7.23, 3.02], "O50": [0.65, 5.92, 1.91], "O51": [5.6, 2.96, 5.94], "O52": [4.04, 6.25, 2.38], "O53": [8.22, 5.46, 8.58], "O62": [7.56, 6.63, 4.27], "O63": [2.88, 10.73, 8.77], "O64": [1.4, 7.53, 9.91], "O67": [2.09, 7.88, 3.0], "O68": [8.67, 9.72, 4.07], "O69": [8.23, 5.23, 5.99], "Ta77": [3.37, 2.38, 1.84], "Ta78": [4.48, 0.0, 3.57], "Ta82": [8.78, 4.65, 4.24], "Ta83": [4.94, 10.29, 0.65], "Ta87": [9.79, 8.28, 0.02], "Ta96": [2.34, 5.89, 2.82], "Ta97": [8.69, 6.67, 7.1], "Ta100": [6.57, 8.74, 9.04], "Ta102": [9.02, 7.84, 3.52], "Ta104": [6.98, 1.75, 5.53], "Cd105": [5.07, 7.8, 3.35]}}, {"charge": "−2", "unpaired_electrons": 1, "carriers": "on or beside the defect", "formation_energy_in_r2scan_ev": 12.92, "correction_included_in_hse06_ev": 0.13, "bonds_of_the_added_Cd": "O at 2.10, O at 2.13, O at 2.13, O at 2.17 Å", "atoms_with_most_spin": [{"atom": "O47", "spin": 0.85, "from_the_added_atom_angstrom": 2.1, "bonds": "Ta at 1.98, Cd at 2.13 Å"}, {"atom": "O62", "spin": 0.11, "from_the_added_atom_angstrom": 3.5, "bonds": "Ta at 2.05, Ta at 2.07, Ta at 2.17 Å"}], "other_minima": [{"uncorrected_energy_over_this_in_hse06_ev": 0.11, "unpaired_electrons": 1}, {"uncorrected_energy_over_this_in_hse06_ev": 0.34, "unpaired_electrons": 1}], "unpaired_electrons_tried_in_either_method": [1], "starts": {"HSE06": 4, "r²SCAN": 21}, "largest_force_ev_per_angstrom": 0.019, "relaxed_positions_of_atoms_that_moved_over_0.15_angstrom": {"O1": [8.26, 8.19, 9.89], "O5": [6.27, 0.67, 4.1], "O7": [4.25, 5.42, 6.19], "O10": [5.74, 9.18, 10.57], "O11": [3.19, 9.35, 11.15], "O15": [0.5, 10.33, 2.25], "O16": [1.41, 1.57, 1.87], "O17": [8.91, 8.39, 1.63], "O26": [8.19, 2.79, 4.68], "O28": [4.34, -0.14, 5.67], "O29": [0.84, 9.43, 8.25], "O30": [2.62, 4.03, 2.23], "O31": [4.87, 0.41, 10.3], "O32": [7.86, 2.69, 7.85], "O33": [4.88, 9.82, 2.56], "O35": [10.71, 4.9, 4.92], "O38": [4.21, 0.45, 1.59], "O39": [7.37, 7.79, 7.29], "O40": [9.7, 7.76, 5.43], "O42": [10.86, 7.9, 3.21], "O44": [3.28, 2.38, -0.15], "O45": [3.37, 5.9, 10.62], "O47": [7.08, 7.63, 3.01], "O50": [0.65, 5.93, 1.93], "O51": [5.6, 2.93, 5.91], "O52": [4.04, 6.24, 2.36], "O53": [8.17, 5.53, 8.51], "O59": [4.14, 8.04, 5.31], "O62": [7.96, 6.43, 4.71], "O67": [2.1, 7.87, 3.02], "O68": [8.74, 9.74, 4.03], "O69": [8.58, 4.76, 6.21], "O70": [9.96, 10.0, 6.88], "O72": [10.21, 1.09, 8.11], "Ta77": [3.41, 2.4, 1.81], "Ta78": [4.45, -0.01, 3.51], "Ta83": [4.97, 10.26, 0.58], "Ta96": [2.34, 5.88, 2.82], "Ta102": [8.98, 7.76, 3.54], "Ta104": [6.95, 1.69, 5.47], "Cd105": [4.99, 7.81, 3.38]}}, {"charge": "−3", "unpaired_electrons": 0, "lowest_of_the_charges_tried_at_fermi_levels": "above 2.31 eV", "formation_energy_in_r2scan_ev": 13.95, "correction_included_in_hse06_ev": 0.4, "bonds_of_the_added_Cd": "O at 2.04, O at 2.09, O at 2.16, O at 2.22 Å", "unpaired_electrons_tried_in_either_method": [0], "starts": {"HSE06": 2, "r²SCAN": 13}, "largest_force_ev_per_angstrom": 0.021, "relaxed_positions_of_atoms_that_moved_over_0.15_angstrom": {"O1": [8.26, 8.18, 9.86], "O5": [6.26, 0.66, 4.07], "O6": [5.75, 6.87, 9.23], "O7": [4.27, 5.43, 6.2], "O10": [5.75, 9.17, 10.57], "O11": [3.18, 9.33, 11.11], "O16": [1.43, 1.58, 1.83], "O17": [8.95, 8.29, 1.58], "O26": [8.18, 2.78, 4.69], "O28": [4.34, -0.14, 5.66], "O30": [2.63, 4.06, 2.17], "O32": [7.82, 2.67, 7.89], "O33": [4.8, 9.8, 2.51], "O35": [10.78, 4.92, 4.88], "O38": [4.21, 0.47, 1.56], "O39": [7.34, 7.74, 7.3], "O40": [9.57, 7.85, 5.46], "O41": [2.19, 5.71, 4.7], "O42": [10.83, 7.96, 3.26], "O44": [3.3, 2.39, -0.18], "O45": [3.36, 5.88, 10.64], "O47": [7.08, 8.16, 3.3], "O50": [0.64, 5.95, 1.97], "O51": [5.61, 2.92, 5.91], "O52": [4.07, 6.25, 2.38], "O53": [8.12, 5.52, 8.51], "O59": [4.12, 8.05, 5.31], "O62": [8.01, 6.3, 4.77], "O67": [2.1, 7.86, 3.02], "O68": [8.91, 9.88, 3.95], "O69": [8.75, 4.68, 6.28], "O70": [9.98, 10.03, 6.89], "O72": [10.2, 1.1, 8.09], "Ta76": [0.99, 9.19, 3.7], "Ta77": [3.42, 2.41, 1.79], "Ta78": [4.42, -0.02, 3.47], "Ta83": [4.97, 10.24, 0.56], "Ta88": [4.17, 3.72, 6.9], "Ta96": [2.36, 5.9, 2.82], "Ta99": [8.4, 0.78, 8.08], "Ta102": [8.81, 7.79, 3.55], "Ta104": [6.95, 1.66, 5.44], "Cd105": [5.07, 7.79, 3.39]}}]}